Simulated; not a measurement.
{"formula": "Y2MgNi3Ge4", "space_group": "P-4m2", "property": "relaxed structure and formation energy", "method": {"name": "r²SCAN", "program": "dft", "known_error": "On alloys and other crystals with few anions or none in our tests, it missed measured formation enthalpies by 0.05 eV per atom and volumes by 1.5% on average. Its competing phases and elements may have used any of our builds. Put on one zero, their energies agreed within 0.13 meV per atom in nine of ten, but about one magnetic run in fifty ended in another state."}, "notes": ["A learned potential took the relaxation's first steps, and DFT finished it. No distortion of lower symmetry was looked for, except any that an order of spins or orbitals brings, so the crystal may be unstable against one.", "The hull is built from a list of measured and predicted phases of these elements, in the same method. Most of those were relaxed by a learned potential and then loosely by DFT, which in a few left the potential's cell as it was.", "In our tests the cohesive energies of 22 transition metals missed by 0.4 eV per atom on average, and a compound carries its elements' errors in proportion.", "The states at the Fermi level are averaged over about 0.1 eV.", "A label such as Ni1 counts that element's sites, in the structure's order.", "Our list of phases has no other structure of this formula, so none was compared."], "values": {"formation_energy_eV_per_atom": -0.659, "energy_above_hull_meV_per_atom": 33, "cohesive_energy_eV_per_atom": 4.6, "band_gap_eV": 0.0, "states_at_fermi_level_per_eV_per_atom": 0.36, "unenhanced_sommerfeld_coefficient_mJ_per_K2_per_mol_of_atoms": 0.85, "density_g_per_cm3": 6.61, "volume_Å3_per_atom": 16.8, "magnetic_order": "none", "dimensions_of_bonding": 3, "is_polar": false, "nearest_neighbours_Å": {"Ni–Ge": 2.32, "Mg–Ge": 2.56, "Y–Ge": 3.09}, "neighbours": {"Y": "8 Ge (4 at 3.09 and 4 at 3.14 Å), 6 Ni (4 at 3.11 and 2 at 3.37 Å) and 2 Mg at 3.37 Å", "Mg": "4 Ge at 2.56 Å, 4 Ni at 2.87 Å and 4 Y at 3.37 Å", "Ni1": "4 Ge at 2.56 Å, 4 Mg at 2.87 Å and 4 Y at 3.37 Å", "Ni2": "5 Ge (1 at 2.32 and 4 at 2.36 Å) and 4 Y at 3.11 Å", "Ge1 and Ge2": "4 Ni at 2.36 Å, 4 Ge at 2.87 Å and 4 Y at 3.14 Å [distorted cuboctahedron]", "Ge3": "3 Ni (1 at 2.32 and 2 at 2.56 Å), 2 Mg at 2.56 Å and 4 Y at 3.09 Å"}, "shortest_distances_of_other_pairs_Å": {"Ni–Ni": 3.74}, "lowest_mixture_of_other_formulas": [{"formula": "YNi2Ge2", "space_group": "I4/mmm", "share_of_atoms": 0.7, "formation_energy_eV_per_atom": -0.717, "structure_is_from": "the Materials Project"}, {"formula": "Mg2Ge", "space_group": "Fm-3m", "share_of_atoms": 0.12, "formation_energy_eV_per_atom": -0.351, "structure_is_from": "the Materials Project"}, {"formula": "Y2MgGe2", "space_group": "P4/mbm", "share_of_atoms": 0.1, "formation_energy_eV_per_atom": -0.88, "structure_is_from": "the Materials Project"}, {"formula": "YNiGe2", "space_group": "Cmcm", "share_of_atoms": 0.08, "formation_energy_eV_per_atom": -0.745, "structure_is_from": "the Materials Project"}], "energy_above_that_mixture_meV_per_atom": 33}, "structure": {"cell": {"a": 4.062, "c": 10.179}, "sites": [["Y", "2g", 0, 0.5, 0.2646], ["Mg", "1a", 0, 0, 0], ["Ni", "1b", 0.5, 0.5, 0], ["Ni", "2g", 0, 0.5, 0.6177], ["Ge", "1c", 0.5, 0.5, 0.5], ["Ge", "1d", 0, 0, 0.5], ["Ge", "2g", 0, 0.5, 0.8461]], "relaxed_in": "r²SCAN", "before_relaxation": {"source": "a calculated one from the Alexandria database", "space_group": "P-4m2", "cell": {"a": 4.076, "c": 10.356}, "sites": [["Y", "2g", 0, 0.5, 0.2632], ["Mg", "1a", 0, 0, 0], ["Ni", "1b", 0.5, 0.5, 0], ["Ni", "2g", 0, 0.5, 0.6201], ["Ge", "1c", 0.5, 0.5, 0.5], ["Ge", "1d", 0, 0, 0.5], ["Ge", "2g", 0, 0.5, 0.8461]]}}, "notes_on_the_results": {"notes": ["The formation energy is relative to hcp Y (ferromagnetic in r²SCAN, unlike the real metal; the moments lower that metal by about 40 meV per Y atom), hcp Mg, ferromagnetic fcc Ni and diamond Ge.", "No lower state came from starting with parallel or opposed spins."]}, "run_times": {"relaxation_and_ground_state": ["The learned potential PET-OMat, first guess at the structure, which DFT may not use (10 atoms): 12 s on 4 vCPUs (AMD EPYC).", "r²SCAN single point, 10 runs: from 12 s (10 atoms, 196 k-points, light settings) to 50 s (20 atoms, 98 k-points, spin-polarised, light settings) on 4 vCPUs (AMD EPYC), summing to 4.0 min.", "r²SCAN single point (20 atoms, 128 k-points, spin-polarised, light settings): 23 s on 16 vCPUs (AMD EPYC).", "r²SCAN relaxation (10 atoms, 256 k-points, 5 steps): 12 s on 16 vCPUs (AMD EPYC).", "r²SCAN single point with band energies (10 atoms, 256 k-points, bands at 148 k-points): 12 s on 16 vCPUs (AMD EPYC).", "Together these used 29 vCPU-minutes."]}}